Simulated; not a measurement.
{"formula": "BaSnF6", "space_group": "R-3m", "property": "phonon spectrum", "method": {"name": "harmonic phonons by finite displacements in r²SCAN", "program": "Our DFT code for the forces and phonopy 4.13 for the interpolation, with our own scripts for the force constants and sums", "known_error": "In our tests of r²SCAN, 11 of 136 crystals with a measured structure had an imaginary mode, and in 7 crystals whose lowest mode was at 20i to 73i cm⁻¹, VASP's lay within 9 cm⁻¹ of it."}, "notes": ["The force constants are from frozen waves at 6 distinct wavevectors, on a superlattice that is at least 13 Å across.", "The LO–TO splitting is from Born charges and ε∞ found by perturbation theory in our DFT code with r²SCAN.", "The optical frequencies at Γ are without the shift of the longitudinal modes.", "The zone's boundary is listed only where a wave doubles the cell.", "The dispersion's lines are in the reciprocal axes of the conventional cell, and run from Γ up to the wave that doubles the primitive cell. A point with * is interpolated, which is least sure for the lowest branches, and can make a real mode imaginary. At ζ = 0 the longitudinal modes have their shift for that direction.", "A negative frequency is an imaginary one.", "Wavevectors q are in the reciprocal axes of the conventional cell. After ≡ comes the shortest equivalent one.", "The values leave out spin–orbit coupling.", "The remaining notes are on the crystal's structure and ground state.", "The gap of a halide in r²SCAN is typically 25 to 35% too narrow, by our tests."], "caution": "Some of these results are doubtful; see the notes after them.", "structure": {"cell": {"a": 7.518, "c": 7.418}, "sites": [["Ba", "3a", 0, 0, 0], ["Sn", "3b", 0, 0, 0.5], ["F", "18h", 0.119, 0.881, 0.6644]], "relaxed_in": "r²SCAN", "starting_structure": "a calculated one from the Alexandria database"}, "values": {"has_imaginary_modes": true, "most_imaginary_frequency_cm-1": -53, "most_imaginary_at": "Γ", "highest_frequency_cm-1": 608, "optical_frequencies_at_gamma_cm-1": [-53, 98, 98, 106, 128, 128, 185, 185, 207, 212, 212, 250, 261, 262, 262, 484, 484, 537, 537, 552, 585], "highest_longitudinal_frequency_at_gamma_cm-1": 603, "frequencies_at_zone_boundary_cm-1": {"q = (0, 1/2, 1)": [52, 66, 70, 75, 82, 111, 119, 119, 130, 133, 175, 181, 223, 224, 261, 276, 281, 284, 458, 508, 532, 567, 575, 577], "q = (1/2, 0, 1/2)": [61, 66, 78, 87, 90, 95, 108, 116, 120, 161, 188, 200, 210, 236, 253, 255, 273, 295, 464, 473, 547, 551, 578, 608], "q = (0, 0, 3/2) ≡ (0, 1, 1/2)": [69, 69, 76, 88, 95, 101, 101, 102, 102, 167, 167, 168, 230, 230, 260, 274, 274, 299, 498, 498, 533, 533, 570, 579]}, "dispersion_cm-1": {"(ζ, 0, 0)": {"ζ = 0": [-53, 0, 0, 0, 98, 106, 128, 128, 132, 185, 195, 207, 212, 250, 259, 261, 262, 262, 484, 484, 537, 552, 585, 597], "ζ = 3/8*": [34, 40, 61, 73, 88, 101, 111, 121, 127, 174, 187, 187, 212, 247, 258, 268, 272, 273, 472, 485, 537, 564, 582, 590], "ζ = 3/4*": [55, 55, 73, 79, 92, 92, 108, 116, 117, 161, 174, 185, 218, 231, 270, 275, 275, 279, 466, 479, 544, 565, 576, 584], "ζ = 9/8*": [53, 54, 64, 72, 93, 95, 111, 113, 115, 169, 174, 181, 224, 226, 271, 274, 276, 281, 465, 476, 549, 559, 576, 586], "ζ = 3/2": [52, 66, 70, 75, 82, 111, 119, 119, 130, 133, 175, 181, 223, 224, 261, 276, 281, 284, 458, 508, 532, 567, 575, 577]}, "(ζ, ζ, 0)": {"ζ = 0": [-53, 0, 0, 0, 98, 106, 128, 128, 132, 185, 195, 207, 212, 250, 259, 261, 262, 262, 484, 484, 537, 552, 585, 597], "ζ = 1/6*": [24, 29, 40, 60, 90, 108, 111, 122, 131, 184, 185, 195, 208, 254, 255, 260, 268, 273, 474, 487, 536, 561, 583, 593], "ζ = 1/4*": [36, 43, 72, 84, 89, 98, 108, 116, 128, 167, 184, 190, 206, 251, 260, 262, 273, 279, 466, 492, 535, 567, 581, 588], "ζ = 1/3*": [45, 53, 75, 83, 99, 101, 109, 113, 126, 150, 181, 185, 207, 243, 262, 267, 277, 282, 461, 498, 534, 571, 579, 579], "ζ = 1/2": [52, 66, 70, 75, 82, 111, 119, 119, 130, 133, 175, 181, 223, 224, 261, 276, 281, 284, 458, 508, 532, 567, 575, 577]}, "(0, 0, ζ)": {"ζ = 0": [-53, 0, 0, 0, 98, 98, 128, 128, 156, 185, 185, 207, 212, 212, 250, 262, 262, 311, 484, 484, 537, 537, 585, 603], "ζ = 3/8*": [-40, 30, 30, 74, 100, 100, 116, 116, 135, 189, 189, 203, 215, 215, 247, 264, 264, 309, 470, 470, 550, 550, 580, 605], "ζ = 3/4": [42, 46, 46, 87, 99, 99, 109, 109, 112, 182, 182, 190, 221, 221, 256, 271, 271, 295, 460, 460, 558, 558, 575, 598], "ζ = 9/8*": [55, 55, 62, 76, 99, 99, 107, 110, 110, 170, 170, 175, 228, 228, 271, 274, 274, 285, 477, 477, 549, 549, 575, 583], "ζ = 3/2": [69, 69, 76, 88, 95, 101, 101, 102, 102, 167, 167, 168, 230, 230, 260, 274, 274, 299, 498, 498, 533, 533, 570, 579]}}, "density_of_states": {"bin_width_cm-1": 40, "percent_of_modes": [1, 12, 21, 5, 10, 7, 13, 4, 0, 0, 0, 5, 3, 7, 9, 1], "percent_imaginary": 0.2}, "mean_frequency_cm-1": null, "zero_point_energy_meV_per_atom": null, "vibrational_entropy_J_per_K_mol_atoms": null, "isochoric_heat_capacity_J_per_K_mol_atoms": null}, "ground_state": {"method": "r²SCAN", "program": "our DFT code", "energy_above_hull_meV_per_atom": 6, "magnetic_order": "none"}, "notes_on_the_results": {"notes": ["There are imaginary modes at 1 of the 6 wavevectors that were calculated. The lowest calculated mode is 53i cm⁻¹ at Γ. It has 100% of its kinetic energy on F, and moves the atoms mostly perpendicular to c. F moves furthest. So the crystal would distort at 0 K, unless zero-point motion prevents it. Heat can make such a structure stable, which harmonic phonons can't show.", "The sums over the modes don't count as values, since they need every mode to be real. With every imaginary mode, which is 0.2% of all, taken as a real one of the same size, the sums over the zone give a mean frequency of 253 cm⁻¹, a zero-point energy of 47.1 meV per atom, and at 298 K an entropy of 28.8 and a heat capacity of 21.3 J/(K·mol of atoms). The lowest gap in the spectrum runs from 311 to 458 cm⁻¹.", "The remaining notes are on the crystal's structure and ground state.", "The crystal lies 6 meV per atom above another structure of this formula, one from the Materials Project in space group R-3."]}, "run_times": {"this_property": ["Our DFT code, r²SCAN single point, 28 runs: from 10 s (8 atoms, 128 k-points) to 36 s (16 atoms, 64 k-points) on 4 vCPUs (Intel Xeon), summing to 10 min.", "Our DFT code, r²SCAN single point, 11 runs (32 atoms, 32 k-points): 11 to 19 s each on 16 vCPUs, summing to 2.7 min.", "Our DFT code, r²SCAN DFPT permittivity and Born charges with their ground state (8 atoms, 108 k-points, further k-points of its own for the field's response): 10 s on 4 vCPUs (Intel Xeon).", "phonopy, phonon spectrum and thermal properties from given force constants (8 atoms): 1 s on 4 vCPUs (AMD EPYC).", "phonopy, phonon density of states from given force constants (8 atoms): 1 s on 4 vCPUs (AMD EPYC).", "phonopy, phonon dispersion from given force constants (8 atoms): 1 s on 4 vCPUs (AMD EPYC).", "Together these used 86 vCPU-minutes."]}}